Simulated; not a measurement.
{"formula": "Y2Br3", "space_group": "C2/m", "property": "electric field gradients and quadrupole couplings", "method": {"name": "r²SCAN+rVV10", "program": "dft", "known_error": "In our tests on 74 crystals, 83 quadrupole couplings of various elements lay typically 10% from the measured ones, and within 25% four times in five, though small ones can be far off."}, "notes": ["The gradients are for atoms at rest. Vzz is the tensor's principal value of largest size. A coupling is the size of eQVzz/h, for the isotope's tabulated quadrupole moment Q (Stone, IAEA, INDC(NDS)-0833, 2021). A site's number counts its element's sites in the structure's order."], "caution": "The crystal's structure or ground state is in some doubt; see the notes after the results.", "structure": {"cell": {"a": 16.248, "b": 3.907, "c": 10.637, "beta": 119.17}, "sites": [["Y", "4i", 0.0822, 0, 0.4519], ["Y", "4i", 0.3657, 0, 0.2126], ["Br", "4i", 0.1589, 0, 0.0111], ["Br", "4i", 0.2731, 0, 0.3814], ["Br", "4i", 0.4527, 0, 0.7692]], "relaxed_in": "r²SCAN+rVV10", "starting_structure": "a calculated one from the Materials Project"}, "values": {"sites": {"Y1": {"Vzz_1e21_V_per_m2": -1.17, "asymmetry": 0.57}, "Y2": {"Vzz_1e21_V_per_m2": 2.88, "asymmetry": 0.56}, "Br1": {"Vzz_1e21_V_per_m2": -6.26, "asymmetry": 0.78, "Vzz_axis": "at 67° to its shortest bond (to Y)", "isotope": "79Br", "quadrupole_coupling_size_MHz": 46.7, "highest_NQR_line_MHz": 25.6}, "Br2": {"Vzz_1e21_V_per_m2": 6.47, "asymmetry": 0.71, "Vzz_axis": "along a", "isotope": "79Br", "quadrupole_coupling_size_MHz": 48.3, "highest_NQR_line_MHz": 26.1}, "Br3": {"Vzz_1e21_V_per_m2": 4.04, "asymmetry": 0.47, "Vzz_axis": "at 38° to its shortest bond (to Y)", "isotope": "79Br", "quadrupole_coupling_size_MHz": 30.1, "highest_NQR_line_MHz": 15.6}}}, "ground_state": {"method": "r²SCAN+rVV10", "program": "dft", "energy_above_hull_meV_per_atom": 0, "magnetic_order": "none"}, "notes_on_the_results": {"notes": ["By Löwdin's projections, Br1's p orbital along the axis of Vzz holds 1.85 electrons, and the two across it 1.78 each on average; Br2's p orbital along the axis of Vzz holds 1.76 electrons, and the two across it 1.80 each on average; Br3's p orbital along the axis of Vzz holds 1.77 electrons, and the two across it 1.79 each on average. These counts move charge from anions to cations, so they compare only between sites with like neighbours, and to about 0.03 electron. In our tests an imbalance of under 0.2 electron followed the gradient poorly.", "The remaining notes are on the crystal's structure and ground state.", "At its size, the gap in r²SCAN+rVV10 is typically 20 to 40% too narrow, by our tests, and can be under half the real one."]}, "run_times": {"this_property": ["r²SCAN+rVV10 single point with electric field gradients (10 atoms, 144 k-points): 8 s on 16 vCPUs (Intel Xeon).", "r²SCAN+rVV10 single point (10 atoms, 144 k-points): 9 s on 16 vCPUs (AMD EPYC).", "Together these used 4.5 vCPU-minutes."]}}